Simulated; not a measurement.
{"formula": "Y2Fe2Si2C", "space_group": "C2/m", "property": "altermagnetism and spin splitting", "method": {"name": "r²SCAN", "program": "dft", "known_error": "Its classing of a given order agreed with a second analysis for all 137 antiferromagnets in our tests, so it is as sure as the calculated order and structure."}, "notes": ["In the calculated order, spins are opposed in half of the Fe–Fe pairs at 2.93 Å and in all at 3.59 Å. The real crystal's pattern can be another.", "The remaining notes are on the crystal's structure and ground state.", "r²SCAN can give a metal moments that are too large, or that the real one lacks, and can choose the wrong order."], "caution": "The crystal's structure or ground state is in some doubt; see the notes after the results.", "values": {"is_altermagnet": false, "largest_spin_moment_within_a_sphere_μB": 1.48}, "structure": {"cell": {"a": 10.712, "b": 3.938, "c": 6.811, "beta": 130.12}, "sites": [["Y", "4i", 0.4413, 0, 0.7069], ["Fe", "4i", 0.2007, 0, 0.0979], ["Si", "4i", 0.1595, 0, 0.7143], ["C", "2a", 0, 0, 0]], "relaxed_in": "r²SCAN", "starting_structure": "a calculated one from the Materials Project"}, "ground_state": {"method": "r²SCAN", "program": "dft", "energy_above_hull_meV_per_atom": 0, "magnetic_order": "antiferromagnetic"}, "notes_on_the_results": {"notes": ["It isn't an altermagnet, since a translation takes one spin's atoms to the other's, which makes the two spins' bands the same at every k-point. None of the orders that were searched is one.", "The remaining notes are on the crystal's structure and ground state.", "In its magnetic order, a distortion shifts atoms by up to 0.02 Å, which is averaged out in the structure that is given."]}}